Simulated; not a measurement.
{"formula": "Sr2Co2O5", "space_group": "Ima2", "property": "the elastic constants, and the bulk, shear and Young's moduli", "method": {"name": "small strains, starting from the crystal as relaxed in optB86b-vdW", "program": "VASP 6.6.1", "run_in": "optB86b-vdW", "as_run": ["VASP strained the relaxed crystal, in optB86b-vdW."], "in_general": "The cell is strained slightly along each independent direction, its atoms are relaxed, and the elastic constants are read from the stresses, in the ground state's own method and magnetic order. The moduli are Hill's means for a dense polycrystal at 0 K. They say how a perfect crystal gives at first, and nothing of when it yields or breaks. Our DFT code, VASP or ABINIT gives the forces and stresses, and our own scripts fit the constants to them. Outside our DFT code they also relax the atoms, and they correct VASP's stress for its cutoff.", "caveats": ["The ground state's runs didn't search the filling of the open d or f shell, so a state of lower energy, perhaps with a gap, may have been missed."]}, "notes": ["VASP strained the relaxed crystal, in optB86b-vdW."], "caution": "Some of these results are doubtful; see the notes after them.", "values": {"bulk_modulus_in_GPa": 109, "shear_modulus_in_GPa": 50, "Young's_modulus_in_GPa": 130}, "structure": {"cell": {"a": 16.216, "b": 5.388, "c": 5.32}, "sites": [["Sr", "8c", 0.1104, 0.0074, 0], ["Co", "4a", 0, 0, 0.4974], ["Co", "4b", 0.25, 0.5647, 0.038], ["O", "4b", 0.25, 0.6075, 0.3968], ["O", "8c", 0.0032, 0.7488, 0.2491], ["O", "8c", 0.1423, 0.0221, 0.49]], "relaxed_in": "optB86b-vdW", "starting_structure": "a measured one from the Crystallography Open Database"}, "notes_on_the_results": {"notes": ["Elastic constants in GPa (atoms relaxed under strains of about 2%, x along a and y in the plane of a and b): C₁₁ = 161, C₁₂ = 90.5, C₁₃ = 84.4, C₂₂ = 172, C₂₃ = 56.1, C₃₃ = 191, C₄₄ = 46.1, C₅₅ = 57.4, C₆₆ = 54.1.", "A polycrystal, by Hill's mean: bulk modulus 109 GPa, shear modulus 49.9 GPa, Young's modulus 130 GPa, Poisson's ratio 0.30.", "The constants are rough, as the moments change abruptly under strain.", "A strain moves atoms by up to 0.07 Å, so a constant may depend on the strain's size."], "on_the_method": {"caveats": ["The constants are rough, as the moments change abruptly under strain."]}}, "run_times": {"this_calculation": ["The learned potential PET-OMat, finite-difference Hessian to precondition DFT's relaxation, 7 runs (18 atoms): 10 to 12 s each on 4 vCPUs (AMD EPYC), summing to 79 s.", "VASP, optB86b-vdW relaxation in a fixed cell for the elastic constants, 7 runs (18 atoms, 11×11×11 k-mesh, spin-polarised): from 63 min (2 steps) to 8.8 h (6 steps) on 32 vCPUs, summing to 39 h.", "VASP, optB86b-vdW single point for the elastic constants (18 atoms, 11×11×11 k-mesh, spin-polarised): 43 min on 32 vCPUs (AMD EPYC).", "Together these used 1257 vCPU-hours."]}}